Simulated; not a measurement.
{"formula": "Ti2Pd3In", "space_group": "P-3m1", "property": "electric field gradients and quadrupole couplings", "method": {"name": "r²SCAN", "program": "our DFT code", "known_error": "In our tests on 74 crystals, 83 quadrupole couplings of various elements lay typically 10% from the measured ones, and within 25% four times in five, though small ones can be far off."}, "notes": ["The gradients are for atoms at rest. Vzz is the tensor's principal value of largest size. A coupling is the size of eQVzz/h, for the isotope's tabulated quadrupole moment Q (Stone, IAEA, INDC(NDS)-0833, 2021). A site's number counts its element's sites in the structure's order.", "Spin–orbit coupling is left out, which can move the gradients at and beside In. In our tests it moved some heavy elements' by next to nothing, and Bi's in Bi₂Se₃ by over half."], "caution": "Some of these results are doubtful; see the notes after them.", "values": {"sites": {"Ti1": {"Vzz_1e21_V_per_m2": 0.23, "asymmetry": 0.0, "isotope": "49Ti", "quadrupole_coupling_size_MHz": 1.38, "highest_NQR_line_MHz": 0.296}, "Ti2": {"Vzz_1e21_V_per_m2": 3.74, "asymmetry": 0.0, "isotope": "49Ti", "quadrupole_coupling_size_MHz": 22.4, "highest_NQR_line_MHz": 4.79}, "Ti3": {"Vzz_1e21_V_per_m2": -0.94, "asymmetry": 0.0, "isotope": "49Ti", "quadrupole_coupling_size_MHz": 5.61, "highest_NQR_line_MHz": 1.2}, "Pd1": {"Vzz_1e21_V_per_m2": -0.51, "asymmetry": 0.0, "isotope": "105Pd", "quadrupole_coupling_size_MHz": 8.19, "highest_NQR_line_MHz": 2.46}, "Pd2": {"Vzz_1e21_V_per_m2": -1.7, "asymmetry": 0.0, "isotope": "105Pd", "quadrupole_coupling_size_MHz": 27.1, "highest_NQR_line_MHz": 8.14}, "Pd3": {"Vzz_1e21_V_per_m2": 3.09, "asymmetry": 0.0, "isotope": "105Pd", "quadrupole_coupling_size_MHz": 49.3, "highest_NQR_line_MHz": 14.8}, "In": {"Vzz_1e21_V_per_m2": -0.93, "asymmetry": 0.0, "Vzz_axis": "along c (towards a neighbouring Pd)", "isotope": "115In", "quadrupole_coupling_size_MHz": 17.3, "highest_NQR_line_MHz": 2.89}}}, "structure": {"cell": {"a": 4.495, "c": 11.179}, "sites": [["Ti", "1a", 0, 0, 0], ["Ti", "1b", 0, 0, 0.5], ["Ti", "2d", "1/3", "2/3", 0.1736], ["Pd", "2c", 0, 0, 0.2315], ["Pd", "2d", "1/3", "2/3", 0.4262], ["Pd", "2d", "1/3", "2/3", 0.9389], ["In", "2d", "1/3", "2/3", 0.6725]], "relaxed_in": "r²SCAN", "starting_structure": "a calculated one from the Alexandria database"}, "ground_state": {"method": "r²SCAN", "program": "our DFT code", "energy_above_hull_meV_per_atom": 22, "magnetic_order": "none"}, "notes_on_the_results": {"notes": ["By Löwdin's projections, In's p orbital along the axis of Vzz holds 0.92 electrons, and the two across it 0.89 each on average. These counts move charge from anions to cations, so they compare only between sites with like neighbours, and to about 0.03 electron. In our tests an imbalance of under 0.2 electron followed the gradient poorly.", "The gradient at Pd1, Pd2 and Pd3 is what is left of large parts that cancel. In our repeats of gradients over 0.3 × 10²¹ V/m² that passed our other checks, our DFT code's and VASP's sizes differed by over a quarter at 3 of 36 sites of Pd and 12 of 55 of Pt.", "At Ti1, Ti2, Ti3, Pd1, Pd2 and Pd3, a coarser mesh of k-points may change the gradient by up to a quarter, or by 0.04 × 10²¹ V/m² where it is small."]}, "run_times": {"this_property": ["Our DFT code, r²SCAN single point with electric field gradients (12 atoms, 1,125 k-points): 31 s on 16 vCPUs (Intel Xeon).", "Our DFT code, r²SCAN single point with electric field gradients (12 atoms, 605 k-points): 28 s on 4 vCPUs (AMD EPYC).", "Our DFT code, r²SCAN single point (12 atoms, 605 k-points): 25 s on 4 vCPUs (AMD EPYC).", "Together these used 12 vCPU-minutes."]}}